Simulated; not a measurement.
{"formula": "UOs2Si2", "space_group": "I4/mmm", "property": "altermagnetism and spin splitting", "method": {"name": "r²SCAN", "program": "dft", "known_error": "Its classing of a given order agreed with a second analysis for all 137 antiferromagnets in our tests, so it is as sure as the calculated order and structure."}, "notes": ["The values leave out spin–orbit coupling.", "The remaining notes are on the crystal's structure and ground state.", "A partly filled 5f shell has several states in r²SCAN, and a calculation can end in one that is up to 0.1 eV per atom above the lowest, with another gap and another ranking of the magnetic orders. In our tests, r²SCAN's volumes for metals with moments on uranium ran from 4% too small to 7% too large.", "The moments on uranium are the spins alone, without the orbital moment, which opposes the spin and is usually as large or larger. The real moments on uranium, and their order, may be quite different, and in many such metals they vanish.", "DFT can miss strong correlation in the 5f bands of uranium, so the real states at the Fermi level may be quite different.", "r²SCAN can give a metal moments that are too large, or that the real one lacks, and can choose the wrong order."], "caution": "The crystal's structure or ground state is in some doubt; see the notes after the results.", "structure": {"cell": {"a": 4.176, "c": 9.56}, "sites": [["U", "2a", 0, 0, 0], ["Os", "4d", 0, 0.5, 0.25], ["Si", "4e", 0, 0, 0.3721]], "relaxed_in": "r²SCAN", "starting_structure": "a calculated one from the Materials Project"}, "values": {"is_altermagnet": false, "largest_spin_moment_within_a_sphere_μB": 2.14}, "ground_state": {"method": "r²SCAN", "program": "dft", "energy_above_hull_meV_per_atom": 0, "magnetic_order": "antiferromagnetic"}, "notes_on_the_results": {"notes": ["In the calculated order, spins are opposed in all of the U–U pairs at 4.18 Å and in half at 5.62 Å. The real crystal's pattern can be another.", "It isn't an altermagnet, since a translation takes one spin's atoms to the other's, which makes the two spins' bands the same at every k-point. None of the orders that were searched is one.", "The remaining notes are on the crystal's structure and ground state.", "In its magnetic order, a distortion strains the crystal by up to 0.2%, which is averaged out in the structure that is given."]}}